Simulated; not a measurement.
{"formula": "KNa2P3O9", "space_group": "P-1", "property": "electric field gradients and quadrupole couplings", "method": {"name": "r²SCAN", "program": "dft", "known_error": "In our tests on 74 crystals, 83 quadrupole couplings of various elements lay typically 10% from the measured ones, and within 25% four times in five, though small ones can be far off."}, "notes": ["The gradients are for atoms at rest. Vzz is the tensor's principal value of largest size. A coupling is the size of eQVzz/h, for the isotope's tabulated quadrupole moment Q (Stone, IAEA, INDC(NDS)-0833, 2021). A site's number counts its element's sites in the structure's order.", "The remaining notes are on the crystal's structure and ground state.", "The gap in r²SCAN is typically 20 to 30% too narrow, by our tests."], "caution": "Some of these results are doubtful; see the notes after them.", "values": {"sites": {"K": {"Vzz_1e21_V_per_m2": 3.04, "asymmetry": 0.46, "isotope": "39K", "quadrupole_coupling_size_MHz": 4.43, "highest_NQR_line_MHz": 2.29}, "Na1": {"Vzz_1e21_V_per_m2": 0.54, "asymmetry": 0.99, "isotope": "23Na", "quadrupole_coupling_size_MHz": 1.36, "highest_NQR_line_MHz": 0.782}, "Na2": {"Vzz_1e21_V_per_m2": 1.09, "asymmetry": 0.67, "Vzz_axis": "at 88° to its shortest bond (to O)", "isotope": "23Na", "quadrupole_coupling_size_MHz": 2.73, "highest_NQR_line_MHz": 1.46}, "P1": {"Vzz_1e21_V_per_m2": -8.84, "asymmetry": 0.67}, "P2": {"Vzz_1e21_V_per_m2": -8.53, "asymmetry": 0.68}, "P3": {"Vzz_1e21_V_per_m2": -8.2, "asymmetry": 0.7}, "O1": {"Vzz_1e21_V_per_m2": 7.59, "asymmetry": 0.34, "isotope": "17O", "quadrupole_coupling_size_MHz": 4.7, "highest_NQR_line_MHz": 1.38}, "O2": {"Vzz_1e21_V_per_m2": 12.4, "asymmetry": 0.55, "isotope": "17O", "quadrupole_coupling_size_MHz": 7.69, "highest_NQR_line_MHz": 2.19}, "O3": {"Vzz_1e21_V_per_m2": 7.78, "asymmetry": 0.21, "isotope": "17O", "quadrupole_coupling_size_MHz": 4.81, "highest_NQR_line_MHz": 1.43}, "O4": {"Vzz_1e21_V_per_m2": 7.78, "asymmetry": 0.16, "isotope": "17O", "quadrupole_coupling_size_MHz": 4.81, "highest_NQR_line_MHz": 1.44}, "O5": {"Vzz_1e21_V_per_m2": 7.58, "asymmetry": 0.21, "isotope": "17O", "quadrupole_coupling_size_MHz": 4.69, "highest_NQR_line_MHz": 1.4}, "O6": {"Vzz_1e21_V_per_m2": 7.8, "asymmetry": 0.13, "isotope": "17O", "quadrupole_coupling_size_MHz": 4.83, "highest_NQR_line_MHz": 1.44}, "O7": {"Vzz_1e21_V_per_m2": 7.99, "asymmetry": 0.1, "isotope": "17O", "quadrupole_coupling_size_MHz": 4.95, "highest_NQR_line_MHz": 1.48}, "O8": {"Vzz_1e21_V_per_m2": 12.0, "asymmetry": 0.65, "isotope": "17O", "quadrupole_coupling_size_MHz": 7.46, "highest_NQR_line_MHz": 2.09}, "O9": {"Vzz_1e21_V_per_m2": 12.1, "asymmetry": 0.62, "isotope": "17O", "quadrupole_coupling_size_MHz": 7.47, "highest_NQR_line_MHz": 2.11}}}, "structure": {"cell": {"a": 6.728, "b": 6.878, "c": 9.449, "alpha": 86.91, "beta": 70.04, "gamma": 75.55}, "sites": [["K", "2i", 0.1588, 0.4648, 0.1628], ["Na", "2i", 0.2274, 0.9273, 0.8294], ["Na", "2i", 0.2851, 0.2166, 0.4869], ["P", "2i", 0.237, 0.7448, 0.4763], ["P", "2i", 0.2931, 0.9547, 0.1942], ["P", "2i", 0.3746, 0.3877, 0.7811], ["O", "2i", 0.0623, 0.6496, 0.5671], ["O", "2i", 0.1492, 0.8723, 0.3503], ["O", "2i", 0.1576, 0.0042, 0.0963], ["O", "2i", 0.248, 0.2659, 0.7386], ["O", "2i", 0.2583, 0.5785, 0.8697], ["O", "2i", 0.3326, 0.867, 0.548], ["O", "2i", 0.3943, 0.1067, 0.2294], ["O", "2i", 0.4317, 0.5682, 0.3662], ["O", "2i", 0.479, 0.7483, 0.1264]], "relaxed_in": "r²SCAN", "starting_structure": "a measured one from the Crystallography Open Database"}, "ground_state": {"method": "r²SCAN", "program": "dft", "energy_above_hull_meV_per_atom": 1, "magnetic_order": "none"}, "notes_on_the_results": {"notes": ["Where the asymmetry is near 1, Vzz's sign and axis say little."]}, "run_times": {"this_property": ["r²SCAN single point with electric field gradients (30 atoms, 120 k-points): 17 s on 16 vCPUs (AMD EPYC)."]}}